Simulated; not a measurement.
{"formula": "Zn3BeTe4", "space_group": "P-43m", "property": "point defect", "of": {"defect": "Zn on Te's site"}, "method": {"name": "r²SCAN+rVV10 supercell at one k-point, searched from several starting structures in PBEsol, corrected for its size, and set against HSE06's band edges", "program": "VASP 6.6.1, with our DFT code for the band edges and the permittivity, and pydefect 0.10.1 for the correction"}, "notes": ["Charges from +2 to −4 were calculated, in a supercell of 48 atoms whose images lie 10.3 Å apart. There, at one mean-value k-point, away from Γ, VASP relaxed 21 defect structures with PBEsol, and then, with r²SCAN+rVV10, the best at each charge that the defect held. A relaxation stops, often at its first step in the second functional, once it is predicted to gain under 4 meV more in the first or 8 meV in the second, and that gain is counted. One that runs out of steps may have up to 50 meV left. The size correction (after Kumagai and Oba) uses a static permittivity of 9.8.", "The remaining notes are on the crystal's structure and ground state.", "The gap in r²SCAN+rVV10 is typically 20 to 30% too narrow, by our tests.", "With spin–orbit coupling a gap in r²SCAN+rVV10 is usually too narrow, so it needn't be nearer the real one than the gap without."], "caution": "Some of these results are doubtful; see the notes after them.", "values": {"host_band_gap_eV": 2.78, "stable_charges": [2, 1, 0, -1, -2], "transition_levels": [{"charges": "+2/+1", "above_valence_band_eV": 0.58, "below_conduction_band_eV": 2.2}, {"charges": "+1/0", "above_valence_band_eV": 0.77, "below_conduction_band_eV": 2.0}, {"charges": "0/-1", "above_valence_band_eV": 1.35, "below_conduction_band_eV": 1.43}, {"charges": "-1/-2", "above_valence_band_eV": 1.85, "below_conduction_band_eV": 0.92}], "formation_energy_with_fermi_level_at_valence_band_top_eV": {"+2": 1.72, "+1": 2.29, "0": 3.07, "-1": 4.42, "-2": 6.27, "-3": 9.17, "-4": 12.42}, "formation_energy_with_fermi_level_in_mid_gap_eV": 3.03, "growth_for_these_energies": {"favours_the_defect": "most", "chemical_potentials_from_elements_at_0_K_eV": {"Zn": -0.15, "Te": -0.92}, "in_equilibrium_with": ["the phases into which the crystal would decompose, in its place", "elemental Be", "solid BeTe from the Materials Project", "solid ZnTe from the Materials Project"]}, "opposite_growth": {"chemical_potentials_from_elements_at_0_K_eV": {"Zn": -1.07, "Te": 0.0}, "in_equilibrium_with": ["the phases into which the crystal would decompose, in its place", "elemental Te", "solid ZnTe from the Materials Project"], "adds_to_formation_energy_eV": 1.84}, "unpaired_electrons": {"+2": 0, "+1": 1, "0": 0, "-1": 1, "-2": 0}, "capture_of_a_carrier": {"charge_before": 0, "captures": "electron", "zero_phonon_line_eV": 1.43, "relaxation_energy_eV": 0.35, "mean_phonon_energy_meV": 26, "huang_rhys_factor": 13.5, "classical_barrier_to_nonradiative_capture_eV": 0.83, "emission_peak_if_radiative_eV": 1.08, "emission_width_at_300_K_eV": 0.33}}, "structure": {"cell": {"a": 5.972}, "sites": [["Zn", "3c", 0, 0.5, 0.5], ["Be", "1a", 0, 0, 0], ["Te", "4e", 0.2393, 0.2393, 0.2393]], "relaxed_in": "r²SCAN+rVV10", "starting_structure": "a calculated one, made by putting other elements into a structure from the Materials Project or the Crystallography Open Database and relaxing it with the learned potential PET-OMat"}, "ground_state": {"method": "r²SCAN+rVV10", "program": "our DFT code", "energy_above_hull_meV_per_atom": 12, "magnetic_order": "none"}, "notes_on_the_results": {"notes": ["Aligned by the mean electrostatic potential, HSE06's valence-band top lies 0.26 eV below r²SCAN+rVV10's, and its conduction-band bottom 0.24 eV above r²SCAN+rVV10's, whose gap is 2.28 eV with the supercell's settings. These values leave out spin–orbit coupling, which narrows the ground state's gap by 0.28 eV. Unless it is said below, a deep level stays put while those edges move, so its depth changes by that edge's shift.", "At a charge of −2, it has 1 Be at 2.18 Å and 3 Zn at 2.41 to 2.48 Å, where Te had 1 Be at 2.48 Å and 3 Zn at 2.63 Å, and lies 0.6 Å off the site, and one Zn atom has moved 1.3 Å towards the defect's site. At a charge of −1, with one unpaired electron and 65% of the atoms' spin on two Zn and one Be, it has 1 Be at 2.26 Å and 3 Zn at 2.44 to 2.56 Å, where Te had 1 Be at 2.48 Å and 3 Zn at 2.63 Å, and lies 0.5 Å off the site, and 2 Zn atoms have moved 0.8 to 0.9 Å off their sites. At a charge of 0, it has 1 Be at 2.31 Å and 3 Zn at 2.56 to 2.70 Å, where Te had 1 Be at 2.48 Å and 3 Zn at 2.63 Å, and lies 0.4 Å off the site, and 2 Zn atoms have moved 0.8 to 0.9 Å off their sites. At a charge of +1, with one unpaired electron and 50% of the atoms' spin on one Be and one Zn, it has 1 Be at 2.34 Å and 2 Zn at 2.60 to 2.66 Å, where Te had 1 Be at 2.48 Å and 3 Zn at 2.63 Å (of which 1 Zn is now 3.55 Å away), and lies 0.5 Å off the site. At a charge of +2, it has 1 Be at 2.57 Å and 2 Zn at 2.85 Å, where Te had 1 Be at 2.48 Å and 3 Zn at 2.63 Å (of which 1 Zn is now 3.90 Å away), and lies 0.8 Å off the site.", "At a charge of −4 it or the atoms near it can rearrange, but the best such structure that was found misses being stable by 0.59 eV where it comes nearest: it has 1 Be at 2.12 Å and 3 Zn at 2.34 Å, where Te had 1 Be at 2.48 Å and 3 Zn at 2.63 Å, and lies 0.6 Å off the site, and 3 Zn atoms have moved 0.7 to 0.9 Å towards the defect's site.", "These energies put the crystal 12 meV per atom above its competing phases of other formulas, which is within the functional's error, so it is taken as level with them, which narrows the chemical potentials' range or fixes them.", "At a charge of 0 the defect can capture an electron from the conduction-band bottom, which frees 1.43 eV. The atoms then move, by 3.6 amu^½ Å in mass-weighted distance, and give 0.35 eV to phonons, so the emission peaks at 1.08 eV. Of that relaxation, 0.05 eV is the correction for the cell's size, mostly for the ions' polarisation beyond it. The motion and its forces are only those within the cell. By the forces that set off that motion, the phonons' mean energy is 26 meV, and so the Huang–Rhys factor is 13. That makes the band 0.22 eV wide at half its height in the cold, and 0.33 eV at 300 K. The two states' parabolas cross 0.83 eV up, which is the classical barrier to capture without light. Any error in HSE06's gap passes into these energies. Stiff modes rule the phonons' mean energy, so the Huang–Rhys factor is a lower bound. In our tests in GaN, this method's emission peaks were 0.15 to 0.9 eV too low.", "These further numbers aren't settled. At a charge of −1 the search for a trapped hole found one that is bound by 1.82 eV, but only 23% of it lies on its leading atom. The distortion that traps the hole costs 0.49 eV, so that its light would peak at 0.48 eV.", "The size correction reaches 3.4 eV, so the energy at a charge of −3 and −4 is less sure. The charge +1 is stable by only 0.10 eV, which is within this method's error, so it may not be stable at all. Only the nearest neighbours are listed, so longer bonds may be left out. HSE06 often makes so wide a gap too narrow, by a few tenths of an eV or, in the widest, by over 2 eV, so levels may lie further from one edge or both than is given, and one just inside the true gap may be missed. The edges' error also passes into the formation energies of charged states, and of those with a shallow or localised carrier."], "on_the_method": {"known_error": "This sort of defect wasn't checked systematically, but donors' levels deeper than 0.1 eV were 0.4 eV from measured ones on average, and anion vacancies' 0.6 eV; formation energies were 0.5 eV off for Schottky and Frenkel pairs, nearly all in halides, and a like calculation of neutral oxygen vacancies was 0.8 eV off."}}, "run_times": {"this_property": ["Our DFT code, r²SCAN single point, 2 runs (8 atoms): 6 s (54 k-points) and 8 s (256 k-points) on 4 vCPUs (AMD EPYC).", "Our DFT code, r²SCAN single point with band energies, 2 runs (8 atoms, 54 k-points): 5 s (bands at 4 k-points) and 8 s (bands at 19 k-points) on 4 vCPUs (AMD EPYC).", "Our DFT code, HSE06 single point (8 atoms, 54 k-points): 18 s on 16 vCPUs (AMD EPYC).", "Our DFT code, r²SCAN single point with band energies (8 atoms, 5×5×5 k-mesh, bands at 4 k-points): 9 s on 4 vCPUs (AMD EPYC).", "Our DFT code, r²SCAN DFPT Γ-point phonons, permittivity and Born charges with their ground state (8 atoms, 5×5×5 k-mesh, further k-points of its own for the field's response): 93 s on 4 vCPUs (Intel Xeon Platinum 8124M).", "pydefect, finite-size charge corrections, 31 runs: 2 to 3 s each on 4 vCPUs, summing to 74 s.", "Its runs, timed or not, include those on the perfect crystal, and any on an element, but not those behind its hull of competing phases."]}}